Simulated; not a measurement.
{"formula": "AlP", "space_group": "F-43m", "property": "an insulator's gap by self-consistent GW, the same whatever the starting functional", "method": {"name": "QSGW, starting from the crystal as relaxed in r²SCAN", "program": "VASP 6.6.1; our DFT code", "as_run": ["QSGW, by VASP on top of our DFT code's G₀W₀, on the structure that r²SCAN relaxed in our DFT code, without spin–orbit coupling or phonons. Starting from HSE06, the levels and orbitals are iterated in both G and the screening."], "by_quantity": ["band gap, least direct gap: QSGW"], "in_general": "Quasiparticle self-consistent GW iterates the levels and orbitals until they reproduce themselves, so it doesn't depend on the starting functional. Its screening lacks the attraction between electrons and holes and is too weak, so its gaps were 0.55 eV wider than measured ones on average over 154 crystals (Großmann and colleagues, 2025). Spin–orbit coupling and phonons, which both narrow gaps, are left out. Our DFT code calculates the first step and VASP the further cycles. Our own scripts extrapolate the first step in plane waves and k-points, add the cycles' change, corrected for their coarse mesh, and interpolate onto denser bands."}, "notes": ["QSGW, by VASP on top of our DFT code's G₀W₀, on the structure that r²SCAN relaxed in our DFT code, without spin–orbit coupling or phonons. Starting from HSE06, the levels and orbitals are iterated in both G and the screening."], "values": {"band_gap_by_QSGW_in_eV": 2.99, "least_direct_gap_by_QSGW_in_eV": 4.7}, "structure": {"cell": {"a": 5.479}, "sites": [["Al", "4a", 0, 0, 0], ["P", "4c", 0.25, 0.25, 0.25]], "relaxed_in": "r²SCAN", "starting_structure": "a measured one from the Crystallography Open Database"}, "notes_on_the_results": {"notes": ["Band gap by QSGW: 2.99 eV, indirect, from Γ to X. The least direct gap is 4.70 eV, at Γ.", "Between the two edge states HSE06 gives a gap of 2.29 eV, one step of GW from it gives 2.85 and QSGW gives 2.99."], "on_the_method": {"caveats": ["The numerical error is about ±0.10 eV, its largest part from the first step's extrapolations."], "uncertainty_of_the_calculation": {"band gap": "0.1 eV"}}}, "run_times": {"this_calculation": ["Our DFT code, G₀W₀@HSE06 quasiparticle energies with their ground state, 2 runs (2 atoms, 97 bands, 100 eV screening cutoff): 9 s (4×4×4 k-mesh) and 18 s (128 k-points) on 4 vCPUs (Intel Xeon).", "Our DFT code, G₀W₀@r²SCAN quasiparticle energies with their ground state, 4 runs (2 atoms, 2×2×2 k-mesh): from 2 s (97 bands, 100 eV screening cutoff) to 2.3 min (1,380 bands, 600 eV screening cutoff) on 4 vCPUs, summing to 3.0 min.", "Our DFT code, r²SCAN single point with band energies (2 atoms, 6×6×6 k-mesh, bands at 9 k-points): 1 s on 4 vCPUs (AMD EPYC 9R45)."]}}